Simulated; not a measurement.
{"formula": "FePd5Zn4", "space_group": "P4/mmm", "property": "magnetic ground state among collinear orders", "method": {"name": "r²SCAN", "program": "dft", "known_error": "On metals of V to Ni other than oxides and halides in our tests, it told rightly whether a magnet has a net moment or is an antiferromagnet in 82 of 96, made strong magnets' net moments 14% too large on average, and gave moments to 13 of 22 that have no magnetic order. Its competing phases and elements may have used any of our builds. Put on one zero, their energies agreed within 0.13 meV per atom in nine of ten, but about one magnetic run in fifty ended in another state."}, "notes": ["The moments are spins alone, and a site's is that within a sphere whose radius is about 0.4 of its atom's shortest bond.", "A label such as Pd2 counts that element's sites, in the structure's order.", "Moments that are too large can reverse the polarisation's sign, as they do in iron.", "r²SCAN puts the magnetic metals Cr, Fe and Co too low in energy beside many of their compounds, so one that has been made can seem unstable, most of all where that element is among its competing phases.", "In our tests r²SCAN made most magnetic metals' net moments too large, a few by over half. A weak moment can be several times too large, and even a large one may not be real."], "caution": "Some of these results are doubtful; see the notes after them.", "values": {"magnetic_order": "ferromagnetic", "kind_of_order_is_decided_in_this_method": false, "net_moment_μB_per_formula_unit": 3.66, "magnetisation_T": 0.31, "site_moments_μB": {"Fe": 3.39, "Pd2": 0.19}, "spin_polarisation_at_fermi_level_percent": -35, "list_of_orders": [{"order": "spins opposed in none of the Fe–Fe pairs at 2.89 Å, none at 4.09 Å and all at 16.70 Å", "energy_meV_per_magnetic_atom": -31}, {"order": "parallel spins", "energy_meV_per_magnetic_atom": 0}, {"order": "spins opposed in 1/4 of the Fe–Fe pairs at 2.89 Å, half at 4.09 Å and all at 16.70 Å", "energy_meV_per_magnetic_atom": 55}, {"order": "spins opposed in half of the Fe–Fe pairs at 2.89 Å, all at 4.09 Å and none at 16.70 Å", "energy_meV_per_magnetic_atom": 58}, {"order": "spins opposed in all of the Fe–Fe pairs at 2.89 Å, none at 4.09 Å and all at 16.70 Å", "energy_meV_per_magnetic_atom": 96}]}, "structure": {"cell": {"a": 2.878, "c": 16.827}, "sites": [["Fe", "1a", 0, 0, 0], ["Pd", "1d", 0.5, 0.5, 0.5], ["Pd", "2h", 0.5, 0.5, 0.1001], ["Pd", "2h", 0.5, 0.5, 0.3002], ["Zn", "2g", 0, 0, 0.2004], ["Zn", "2g", 0, 0, 0.4001]], "relaxed_in": "r²SCAN", "starting_structure": "a calculated one from the Alexandria database"}, "ground_state": {"method": "r²SCAN", "program": "dft", "energy_above_hull_meV_per_atom": 14}, "notes_on_the_results": {"notes": ["By their coarse meshes of k-points, the list's energies can be several meV off.", "The polarisation is averaged over about 0.1 eV, and is negative since it favours the minority spin.", "The magnetic order is undecided, since the lowest states are too close to rank with confidence. One of them has opposed spins and no net moment, and the values are for another.", "This is the lowest state found from nine collinear starts. The list's distances and energies, per Fe, are from rougher runs with fewer k-points, on the structure relaxed from parallel spins. With the two compared states relaxed and with the full k-points, the best other state lies 4.0 meV per Fe higher. The list leaves out further states, from +61 up.", "The rougher runs and the final ones disagree by far more than their k-points explain, so they probably reached different fillings of the orbitals. So the differences from parallel spins in the list aren't couplings of the spins, and the order is in doubt."]}}